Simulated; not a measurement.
{"material": "Zr₂Ga on AlGaN₂(10-10)", "family": "contacts to nitride semiconductors", "design": {"semiconductor": "AlGaN2", "face": "(10-10)", "contact": "Zr2Ga"}, "name": "Zr₂Ga on AlGaN₂(10-10)", "semiconductor": "AlGaN2", "semiconductor_face": "(10-10)", "contact": "Zr2Ga", "contact_structure": "relaxed from COD 1524521", "contact_space_group": "I4/mcm", "spin": "none, so any magnetic order is left out", "terminating_element": null, "segregated_element": null, "method": "Periodic cells of alternating semiconductor and contact, each with two interfaces and its own orientation of the contact, which takes the strain. The learned potential PET-MAD chose each cell's endings and arrangement. Our DFT code then relaxed all but the semiconductor's middle in r²SCAN (PAW, 480 eV). A barrier joins r²SCAN's Fermi level to the bulk's HSE06 band edges through the electrostatic potential in that middle, with spin–orbit coupling in the valence edge. It is the named face's, and the interface energy is the mean of that face's and the opposite one's. The interface energy is against the bulk semiconductor and the strained contact, whose strain energy is the learned potential's, at the chemical potentials given, which are in the middle of any range that is left free, and against the pure element for any added atoms. That with no reservoir has each cell at the potentials that favour it least, of those that the two crystals allow with the difference between the two mixed elements held as given. A relaxation has settled once its forces are under 0.12 eV/Å and the next step promises under 0.03 eV, or once they are under 0.35 eV/Å and two steps have gained under 0.03 eV.", "check_against_measurements": {"summary": "This method failed its comparison with measurements on such contacts. Against published electron barriers of 13 contacts on GaN and AlN, it was 1.16 eV off (root mean square), though studies of n-type and p-type layers differ by more than that among themselves. Within one study, the difference between two contacts was 1.00 eV off, which is worse than the 0.42 eV of predicting none. AlGaN₂, BN, most compounds and interface energies are unchecked. That comparison came before the search was made to favour stoichiometric faces, and a rerun of most of its cases was still worse than predicting none. The calculated gaps of GaN and AlN are 3.15 and 5.61 eV, against a measured 3.43 (Liu et al., MRS Proceedings) and 6.02 (Physical Review B 82, 075208, 2010). So these values are this method's, and aren't known to be a real contact's.", "properties": {}}, "notes": ["this face is nonpolar, but the ordered crystal's two sides differ, so the barrier is one side's, and is rough, as the potential's slope in the semiconductor's middle is followed in a straight line to the face", "every interface is clean and at 0 K; the search lets the outer 3 to 4 Å of each crystal mix, which for a reactive metal can take up most or all of the contact, as that may be only 11 Å thick", "the search is short and can miss the lowest arrangement, and the barriers have no image lowering or band bending", "the k-mesh is shifted to leave out the zone's centre, so states at a band's very edge aren't sampled; a negative barrier means that the Fermi level lies in the band, and its size is rough", "VASP supplied the band edges' small steps from the k-mesh to the true extrema, and the spin–orbit shift", "the two mixed elements' chemical potentials differ as the energies of formation of AlN and GaN do, or as nearly as the contact allows", "in choosing the cells, any more or less N than a stoichiometric face has was priced at whichever end of the semiconductor's range of chemical potentials favours it least", "AlGaN₂ is an ordered crystal, which stands for the alloy with equal parts"], "caution": "Some of these results are doubtful; see the notes after them.", "electron_barrier_eV": 1.51, "hole_barrier_eV": 2.67, "hse06_band_gap_eV": 4.18, "interface_energy_J_per_m2": -0.33, "interface_energy_with_no_reservoir_J_per_m2": 0.1, "values_are": "means over the cells", "cells_without_a_result": 0, "barrier_standard_error_eV": 0.15, "barrier_standard_error_is": "from these cells' scatter", "chemical_potentials_against_the_elements_eV": {"Al": -2.6, "Ga": -0.65, "N": -0.65, "Zr": -0.49}, "cells": [{"contact_face": "(110)", "contact_strains_percent": [0.1, -6.7], "area_angstrom2": 48.1, "formula": "Al26Ga40N57Zr26", "electron_barrier_eV": 1.13, "hole_barrier_eV": 3.06, "interface_energy_J_per_m2": -0.53, "rough_electron_barrier_at_the_opposite_face_eV": 1.77, "k_mesh": [6, 4, 1], "largest_force_eV_per_angstrom": 0.062, "relaxation_settled": true, "thickest_mixed_layer_angstrom": 2.1, "contact_atoms": 38, "contact_atoms_over_3.6_angstrom_from_the_semiconductors": 20, "structure_from_the_learned_potential": {"lattice_angstrom": [[0.0, 5.098, 0.0], [-9.436, 0.0, 0.0], [3.885, 1.292, 41.217]], "species": ["Ga", "Ga", "Ga", "Ga", "Zr", "Zr", "Ga", "Ga", "Zr", "Zr", "Ga", "N", "N", "N", "Zr", "N", "N", "N", "Al", "Al", "Al", "Ga", "Ga", "N", "N", "N", "Ga", "N", "N", "Al", "Al", "Al", "N", "N", "Ga", "N", "N", "Ga", "Ga", "Al", "N", "Al", "N", "Al", "N", "Ga", "N", "Ga", "N", "Ga", "N", "Al", "N", "Al", "N", "Al", "N", "Ga", "N", "Ga", "N", "Ga", "N", "Al", "N", "Al", "N", "Al", "N", "Ga", "N", "Ga", "N", "Ga", "N", "Al", "N", "Al", "N", "Al", "N", "Ga", "N", "Ga", "N", "Ga", "N", "Al", "N", "Al", "N", "Al", "N", "Ga", "N", "Ga", "N", "Ga", "N", "Al", "Al", "Al", "N", "N", "N", "N", "N", "Ga", "N", "Ga", "Ga", "Al", "Al", "Zr", "N", "N", "N", "N", "N", "N", "Ga", "Zr", "Zr", "Zr", "Zr", "Ga", "Ga", "Ga", "Ga", "Zr", "Zr", "Zr", "Zr", "Zr", "Zr", "Zr", "Zr", "Ga", "Ga", "Ga", "Ga", "Zr", "Zr", "Zr", "Zr", "Zr", "Zr", "Zr", "Zr"], "cartesian_positions_angstrom": [[-5.561, 4.209, -16.892], [-0.719, 1.404, -16.862], [-7.868, 2.742, -16.842], [-3.135, 0.284, -16.82], [-3.13, 2.84, -16.006], [-7.866, 0.035, -15.06], [-0.405, 3.045, -15.068], [-5.876, 2.666, -15.054], [-1.5, 0.35, -14.257], [-4.813, 0.2, -14.245], [-3.167, 2.695, -13.25], [-6.524, 0.539, -13.189], [-9.232, 0.651, -13.188], [-3.164, 0.699, -13.029], [-7.852, 2.317, -12.919], [-9.31, 3.171, -11.405], [-3.151, 3.22, -11.395], [-6.407, 3.148, -11.396], [-9.391, 5.061, -11.38], [-6.341, 5.039, -11.362], [-3.148, 5.112, -11.284], [-1.505, 2.532, -10.54], [-4.783, 2.521, -10.525], [-1.532, 0.56, -10.474], [-4.762, 0.55, -10.467], [-7.867, 0.592, -10.418], [-7.867, 2.559, -10.23], [-1.562, 3.196, -8.695], [-4.728, 3.193, -8.688], [-1.559, 5.095, -8.639], [-4.73, 5.091, -8.633], [-7.865, 5.119, -8.575], [-7.863, 3.234, -8.505], [-3.145, 0.569, -7.75], [-3.143, 2.54, -7.765], [-0.01, 0.586, -7.709], [-6.283, 0.584, -7.708], [-0.04, 2.545, -7.685], [-6.253, 2.543, -7.683], [-6.287, 0.009, -5.885], [-6.284, 3.216, -5.892], [-3.144, 0.006, -5.91], [-3.145, 3.204, -5.938], [-9.439, 0.01, -5.886], [-9.444, 3.216, -5.893], [-7.864, 2.55, -4.994], [-7.864, 0.584, -4.994], [-4.718, 2.55, -4.994], [-4.718, 0.584, -4.994], [-1.573, 2.55, -4.994], [-1.573, 0.584, -4.994], [-4.718, 0.012, -3.178], [-4.718, 3.217, -3.178], [-1.573, 0.012, -3.178], [-1.573, 3.217, -3.178], [-7.864, 0.012, -3.178], [-7.864, 3.217, -3.178], [-6.291, 2.55, -2.27], [-6.291, 0.584, -2.27], [-3.145, 2.55, -2.27], [-3.145, 0.584, -2.27], [-9.436, 2.55, -2.27], [-9.436, 0.584, -2.27], [-3.145, 0.012, -0.454], [-3.145, 3.217, -0.454], [-9.436, 0.012, -0.454], [-9.436, 3.217, -0.454], [-6.291, 0.012, -0.454], [-6.291, 3.217, -0.454], [-4.718, 2.55, 0.454], [-4.718, 0.584, 0.454], [-1.573, 2.55, 0.454], [-1.573, 0.584, 0.454], [-7.864, 2.55, 0.454], [-7.864, 0.584, 0.454], [-1.573, 0.012, 2.27], [-1.573, 3.217, 2.27], [-7.864, 0.012, 2.27], [-7.864, 3.217, 2.27], [-4.718, 0.012, 2.27], [-4.718, 3.217, 2.27], [-3.145, 2.55, 3.178], [-3.145, 0.584, 3.178], [-9.436, 2.55, 3.178], [-9.436, 0.584, 3.178], [-6.291, 2.55, 3.178], [-6.291, 0.584, 3.178], [-9.436, 0.012, 4.994], [-9.436, 3.217, 4.994], [-6.291, 0.012, 4.994], [-6.291, 3.217, 4.994], [-3.145, 0.012, 4.994], [-3.145, 3.217, 4.994], [-1.576, 2.554, 5.885], [-1.581, 0.592, 5.906], [-7.86, 2.554, 5.886], [-7.86, 0.591, 5.893], [-4.716, 2.554, 5.901], [-4.716, 0.586, 5.916], [-7.839, 5.104, 7.659], [-1.61, 5.114, 7.683], [-4.707, 5.103, 7.699], [-1.587, 3.225, 7.739], [-4.714, 3.212, 7.761], [-7.85, 3.217, 7.755], [-9.434, 0.619, 8.522], [-6.291, 0.576, 8.598], [-0.008, 2.583, 8.597], [-3.154, 0.592, 8.663], [-3.143, 2.561, 8.674], [-6.278, 2.535, 8.665], [-6.223, 5.091, 10.365], [-3.234, 5.143, 10.474], [-9.422, 0.111, 10.529], [-3.098, 3.254, 10.515], [-0.023, 3.068, 10.539], [-6.252, 3.185, 10.536], [-4.792, 0.562, 11.4], [-1.751, 0.648, 11.448], [-7.638, 0.503, 11.477], [-1.613, 2.662, 11.67], [-4.628, 2.649, 11.824], [-7.836, 2.694, 11.884], [-6.244, 0.268, 13.292], [-1.748, 0.341, 13.541], [-6.318, 2.803, 14.294], [-1.603, 2.876, 14.314], [-4.01, 4.115, 14.468], [-8.702, 1.455, 14.437], [-8.655, 4.066, 15.438], [-3.994, 1.551, 15.492], [-7.083, 1.474, 16.896], [-2.362, 4.08, 16.864], [-0.865, 1.555, 16.856], [-5.613, 4.133, 16.914], [-8.705, 4.077, 18.386], [-3.975, 1.545, 18.387], [-1.615, 0.273, 19.36], [-6.34, 2.806, 19.373], [-8.695, 1.528, 19.431], [-3.972, 4.094, 19.421], [-1.618, 2.822, 20.404], [-6.332, 0.256, 20.4], [-9.444, 0.209, 21.921], [-4.727, 2.744, 21.883], [-3.224, 0.317, 21.891], [-7.946, 2.885, 21.915], [-1.596, 2.881, 23.373], [-6.34, 0.214, 23.352]]}, "structure_relaxed_in_r2scan": {"lattice_angstrom": [[0.0, 5.098, 0.0], [-9.436, 0.0, 0.0], [3.91, 1.293, 41.013]], "species": ["Ga", "Ga", "Ga", "Ga", "Zr", "Zr", "Ga", "Ga", "Zr", "Zr", "Ga", "N", "N", "N", "Zr", "N", "N", "N", "Al", "Al", "Al", "Ga", "Ga", "N", "N", "N", "Ga", "N", "N", "Al", "Al", "Al", "N", "N", "Ga", "N", "N", "Ga", "Ga", "Al", "N", "Al", "N", "Al", "N", "Ga", "N", "Ga", "N", "Ga", "N", "Al", "N", "Al", "N", "Al", "N", "Ga", "N", "Ga", "N", "Ga", "N", "Al", "N", "Al", "N", "Al", "N", "Ga", "N", "Ga", "N", "Ga", "N", "Al", "N", "Al", "N", "Al", "N", "Ga", "N", "Ga", "N", "Ga", "N", "Al", "N", "Al", "N", "Al", "N", "Ga", "N", "Ga", "N", "Ga", "N", "Al", "Al", "Al", "N", "N", "N", "N", "N", "Ga", "N", "Ga", "Ga", "Al", "Al", "Zr", "N", "N", "N", "N", "N", "N", "Ga", "Zr", "Zr", "Zr", "Zr", "Ga", "Ga", "Ga", "Ga", "Zr", "Zr", "Zr", "Zr", "Zr", "Zr", "Zr", "Zr", "Ga", "Ga", "Ga", "Ga", "Zr", "Zr", "Zr", "Zr", "Zr", "Zr", "Zr", "Zr"], "cartesian_positions_angstrom": [[-5.532, 4.218, -16.861], [-0.67, 1.384, -16.824], [-7.848, 2.778, -16.859], [-3.123, 0.278, -16.823], [-3.113, 2.832, -15.996], [-7.849, 0.036, -15.082], [-0.357, 3.054, -15.055], [-5.946, 2.709, -15.036], [-1.482, 0.332, -14.261], [-4.828, 0.266, -14.255], [-3.166, 2.741, -13.266], [-6.524, 0.536, -13.156], [-9.241, 0.69, -13.165], [-3.164, 0.712, -13.05], [-7.845, 2.305, -12.932], [-9.305, 3.197, -11.38], [-3.149, 3.236, -11.391], [-6.41, 3.161, -11.36], [-9.393, 5.08, -11.379], [-6.336, 5.046, -11.356], [-3.149, 5.13, -11.304], [-1.505, 2.55, -10.556], [-4.778, 2.534, -10.536], [-1.54, 0.58, -10.465], [-4.754, 0.568, -10.454], [-7.866, 0.601, -10.398], [-7.868, 2.571, -10.234], [-1.562, 3.204, -8.685], [-4.726, 3.2, -8.674], [-1.562, 5.104, -8.65], [-4.728, 5.098, -8.642], [-7.866, 5.122, -8.585], [-7.864, 3.238, -8.489], [-3.144, 0.577, -7.741], [-3.142, 2.547, -7.771], [-0.011, 0.591, -7.702], [-6.282, 0.588, -7.702], [-0.04, 2.549, -7.691], [-6.253, 2.546, -7.689], [-6.287, 0.009, -5.894], [-6.284, 3.215, -5.882], [-3.145, 0.008, -5.919], [-3.145, 3.205, -5.928], [-9.44, 0.01, -5.895], [-9.444, 3.216, -5.883], [-7.864, 2.55, -4.994], [-7.864, 0.584, -4.994], [-4.718, 2.55, -4.994], [-4.718, 0.584, -4.994], [-1.573, 2.55, -4.994], [-1.573, 0.584, -4.994], [-4.718, 0.012, -3.178], [-4.718, 3.217, -3.178], [-1.573, 0.012, -3.178], [-1.573, 3.217, -3.178], [-7.864, 0.012, -3.178], [-7.864, 3.217, -3.178], [-6.291, 2.55, -2.27], [-6.291, 0.584, -2.27], [-3.145, 2.55, -2.27], [-3.145, 0.584, -2.27], [-9.436, 2.55, -2.27], [-9.436, 0.584, -2.27], [-3.145, 0.012, -0.454], [-3.145, 3.217, -0.454], [-9.436, 0.012, -0.454], [-9.436, 3.217, -0.454], [-6.291, 0.012, -0.454], [-6.291, 3.217, -0.454], [-4.718, 2.55, 0.454], [-4.718, 0.584, 0.454], [-1.573, 2.55, 0.454], [-1.573, 0.584, 0.454], [-7.864, 2.55, 0.454], [-7.864, 0.584, 0.454], [-1.573, 0.012, 2.27], [-1.573, 3.217, 2.27], [-7.864, 0.012, 2.27], [-7.864, 3.217, 2.27], [-4.718, 0.012, 2.27], [-4.718, 3.217, 2.27], [-3.145, 2.55, 3.178], [-3.145, 0.584, 3.178], [-9.436, 2.55, 3.178], [-9.436, 0.584, 3.178], [-6.291, 2.55, 3.178], [-6.291, 0.584, 3.178], [-9.436, 0.012, 4.994], [-9.436, 3.217, 4.994], [-6.291, 0.012, 4.994], [-6.291, 3.217, 4.994], [-3.145, 0.012, 4.994], [-3.145, 3.217, 4.994], [-1.577, 2.555, 5.905], [-1.581, 0.592, 5.895], [-7.863, 2.551, 5.903], [-7.859, 0.59, 5.878], [-4.714, 2.554, 5.918], [-4.715, 0.588, 5.901], [-7.848, 5.105, 7.67], [-1.603, 5.124, 7.703], [-4.706, 5.108, 7.708], [-1.589, 3.231, 7.726], [-4.71, 3.213, 7.748], [-7.858, 3.215, 7.734], [-9.429, 0.62, 8.515], [-6.292, 0.572, 8.577], [-0.014, 2.589, 8.624], [-3.154, 0.607, 8.65], [-3.139, 2.574, 8.701], [-6.286, 2.526, 8.664], [-6.231, 5.073, 10.362], [-3.238, 5.166, 10.49], [-9.41, 0.164, 10.581], [-3.098, 3.286, 10.513], [-0.046, 3.114, 10.507], [-6.262, 3.163, 10.473], [-4.805, 0.594, 11.358], [-1.771, 0.7, 11.456], [-7.626, 0.423, 11.505], [-1.61, 2.699, 11.661], [-4.692, 2.674, 11.8], [-7.837, 2.843, 11.939], [-6.259, 0.284, 13.272], [-1.645, 0.33, 13.528], [-6.256, 2.829, 14.294], [-1.554, 2.873, 14.31], [-3.951, 4.174, 14.408], [-8.635, 1.446, 14.406], [-8.606, 4.061, 15.413], [-3.966, 1.583, 15.456], [-7.02, 1.466, 16.856], [-2.336, 4.106, 16.799], [-0.768, 1.556, 16.816], [-5.546, 4.151, 16.854], [-8.66, 4.066, 18.334], [-3.917, 1.574, 18.341], [-1.563, 0.275, 19.251], [-6.293, 2.814, 19.283], [-8.644, 1.523, 19.338], [-3.922, 4.117, 19.317], [-1.569, 2.83, 20.287], [-6.288, 0.261, 20.272], [-9.418, 0.181, 21.757], [-4.701, 2.742, 21.715], [-3.131, 0.362, 21.698], [-7.865, 2.901, 21.769], [-1.575, 2.89, 23.245], [-6.3, 0.196, 23.231]]}}, {"contact_face": "(110)", "contact_strains_percent": [-0.5, -6.2], "area_angstrom2": 48.1, "formula": "Al26Ga40N56Zr27", "electron_barrier_eV": 1.4, "hole_barrier_eV": 2.79, "interface_energy_J_per_m2": 0.11, "rough_electron_barrier_at_the_opposite_face_eV": 1.73, "k_mesh": [6, 4, 1], "largest_force_eV_per_angstrom": 0.129, "relaxation_settled": true, "thickest_mixed_layer_angstrom": 2.1, "contact_atoms": 39, "contact_atoms_over_3.6_angstrom_from_the_semiconductors": 19, "structure_from_the_learned_potential": {"lattice_angstrom": [[0.0, 5.098, 0.0], [-9.436, 0.0, 0.0], [3.335, -0.095, 41.483]], "species": ["Ga", "Ga", "Ga", "Ga", "Zr", "Zr", "Ga", "Ga", "Zr", "Zr", "Ga", "N", "N", "N", "Zr", "N", "Al", "Al", "N", "N", "Al", "Ga", "Ga", "N", "N", "N", "Ga", "N", "N", "Al", "Al", "Al", "N", "N", "Ga", "N", "N", "Ga", "Ga", "Al", "N", "Al", "N", "Al", "N", "Ga", "N", "Ga", "N", "Ga", "N", "Al", "N", "Al", "N", "Al", "N", "Ga", "N", "Ga", "N", "Ga", "N", "Al", "N", "Al", "N", "Al", "N", "Ga", "N", "Ga", "N", "Ga", "N", "Al", "N", "Al", "N", "Al", "N", "Ga", "N", "Ga", "N", "Ga", "N", "Al", "N", "Al", "N", "Al", "N", "Ga", "N", "Ga", "N", "Ga", "N", "Al", "Al", "Al", "N", "N", "N", "N", "N", "Ga", "Ga", "N", "Ga", "Al", "N", "Al", "N", "N", "Zr", "N", "Ga", "N", "Zr", "Zr", "Zr", "Zr", "Zr", "Ga", "Ga", "Ga", "Ga", "Zr", "Zr", "Zr", "Zr", "Zr", "Zr", "Zr", "Zr", "Ga", "Ga", "Ga", "Ga", "Zr", "Zr", "Zr", "Zr", "Zr", "Zr", "Zr", "Zr"], "cartesian_positions_angstrom": [[-3.87, 4.178, -16.954], [-8.72, 4.182, -16.953], [-3.896, 1.545, -16.926], [-8.692, 1.547, -16.929], [-6.298, 2.898, -16.033], [-1.58, 5.153, -15.001], [-3.375, 2.903, -14.905], [-9.21, 2.909, -14.909], [-7.922, 0.361, -14.326], [-4.672, 0.347, -14.327], [-6.286, 2.736, -13.279], [-0.199, 0.561, -13.201], [-2.955, 0.57, -13.207], [-6.294, 0.698, -13.058], [-1.57, 2.276, -12.847], [-6.292, 3.219, -11.407], [-0.032, 5.036, -11.38], [-3.116, 5.038, -11.384], [-0.119, 3.15, -11.373], [-3.029, 3.152, -11.376], [-6.291, 5.112, -11.307], [-7.921, 2.52, -10.53], [-4.662, 2.522, -10.531], [-7.899, 0.551, -10.476], [-4.683, 0.552, -10.477], [-1.575, 0.593, -10.441], [-1.575, 2.561, -10.204], [-7.87, 3.193, -8.69], [-4.712, 3.193, -8.69], [-7.872, 5.091, -8.642], [-4.708, 5.091, -8.642], [-1.573, 5.121, -8.584], [-1.573, 3.239, -8.489], [-6.291, 0.567, -7.75], [-6.291, 2.539, -7.762], [-9.427, 0.586, -7.716], [-3.156, 0.586, -7.715], [-9.393, 2.545, -7.681], [-3.19, 2.545, -7.68], [-6.29, 0.006, -5.912], [-6.291, 3.203, -5.937], [-3.148, 0.01, -5.888], [-3.154, 3.217, -5.891], [-9.432, 0.01, -5.889], [-9.428, 3.216, -5.891], [-7.864, 2.55, -4.994], [-7.864, 0.584, -4.994], [-4.718, 2.55, -4.994], [-4.718, 0.584, -4.994], [-1.573, 2.55, -4.994], [-1.573, 0.584, -4.994], [-4.718, 0.012, -3.178], [-4.718, 3.217, -3.178], [-1.573, 0.012, -3.178], [-1.573, 3.217, -3.178], [-7.864, 0.012, -3.178], [-7.864, 3.217, -3.178], [-6.291, 2.55, -2.27], [-6.291, 0.584, -2.27], [-3.145, 2.55, -2.27], [-3.145, 0.584, -2.27], [-9.436, 2.55, -2.27], [-9.436, 0.584, -2.27], [-3.145, 0.012, -0.454], [-3.145, 3.217, -0.454], [-9.436, 0.012, -0.454], [-9.436, 3.217, -0.454], [-6.291, 0.012, -0.454], [-6.291, 3.217, -0.454], [-4.718, 2.55, 0.454], [-4.718, 0.584, 0.454], [-1.573, 2.55, 0.454], [-1.573, 0.584, 0.454], [-7.864, 2.55, 0.454], [-7.864, 0.584, 0.454], [-1.573, 0.012, 2.27], [-1.573, 3.217, 2.27], [-7.864, 0.012, 2.27], [-7.864, 3.217, 2.27], [-4.718, 0.012, 2.27], [-4.718, 3.217, 2.27], [-3.145, 2.55, 3.178], [-3.145, 0.584, 3.178], [-9.436, 2.55, 3.178], [-9.436, 0.584, 3.178], [-6.291, 2.55, 3.178], [-6.291, 0.584, 3.178], [-9.436, 0.012, 4.994], [-9.436, 3.217, 4.994], [-6.291, 0.012, 4.994], [-6.291, 3.217, 4.994], [-3.145, 0.012, 4.994], [-3.145, 3.217, 4.994], [-1.579, 2.554, 5.908], [-1.578, 0.583, 5.935], [-7.866, 2.554, 5.881], [-7.867, 0.592, 5.898], [-4.71, 2.554, 5.889], [-4.71, 0.592, 5.894], [-4.687, 5.108, 7.668], [-7.866, 5.114, 7.676], [-1.591, 5.102, 7.732], [-7.879, 3.226, 7.722], [-4.684, 3.222, 7.728], [-1.598, 3.208, 7.768], [-6.271, 0.631, 8.521], [-9.429, 0.597, 8.627], [-6.278, 2.582, 8.577], [-0.008, 2.574, 8.625], [-3.164, 0.574, 8.68], [-3.16, 2.546, 8.72], [-6.208, 0.048, 10.257], [-6.245, 3.281, 10.371], [-3.255, 5.085, 10.474], [-0.034, 3.095, 10.513], [-3.199, 3.18, 10.601], [-9.388, 0.121, 10.698], [-4.801, 0.508, 11.499], [-7.782, 2.589, 11.484], [-1.817, 0.515, 11.573], [-4.891, 2.699, 11.918], [-1.61, 2.686, 11.936], [-6.853, 0.219, 12.846], [-3.132, 0.271, 13.448], [-7.684, 2.756, 14.241], [-0.675, 4.073, 14.468], [-0.673, 1.464, 14.616], [-5.29, 4.027, 14.729], [-5.306, 1.483, 14.79], [-2.971, 2.759, 15.524], [-7.723, 0.209, 15.821], [-1.515, 0.201, 17.11], [-6.192, 2.764, 17.233], [-9.219, 2.771, 17.159], [-4.37, 0.202, 17.182], [-7.69, 0.213, 18.694], [-2.95, 2.759, 18.615], [-0.628, 1.485, 19.625], [-5.29, 4.037, 19.653], [-0.628, 4.037, 19.631], [-5.29, 1.484, 19.647], [-2.958, 0.213, 20.654], [-7.68, 2.756, 20.589], [-1.48, 2.761, 22.146], [-6.229, 0.211, 22.087], [-9.134, 0.211, 22.076], [-4.432, 2.762, 22.157], [-7.682, 2.746, 23.559], [-2.959, 0.213, 23.696]]}, "structure_relaxed_in_r2scan": {"lattice_angstrom": [[0.0, 5.098, 0.0], [-9.436, 0.0, 0.0], [3.352, -0.033, 41.392]], "species": ["Ga", "Ga", "Ga", "Ga", "Zr", "Zr", "Ga", "Ga", "Zr", "Zr", "Ga", "N", "N", "N", "Zr", "N", "Al", "Al", "N", "N", "Al", "Ga", "Ga", "N", "N", "N", "Ga", "N", "N", "Al", "Al", "Al", "N", "N", "Ga", "N", "N", "Ga", "Ga", "Al", "N", "Al", "N", "Al", "N", "Ga", "N", "Ga", "N", "Ga", "N", "Al", "N", "Al", "N", "Al", "N", "Ga", "N", "Ga", "N", "Ga", "N", "Al", "N", "Al", "N", "Al", "N", "Ga", "N", "Ga", "N", "Ga", "N", "Al", "N", "Al", "N", "Al", "N", "Ga", "N", "Ga", "N", "Ga", "N", "Al", "N", "Al", "N", "Al", "N", "Ga", "N", "Ga", "N", "Ga", "N", "Al", "Al", "Al", "N", "N", "N", "N", "N", "Ga", "Ga", "N", "Ga", "Al", "N", "Al", "N", "N", "Zr", "N", "Ga", "N", "Zr", "Zr", "Zr", "Zr", "Zr", "Ga", "Ga", "Ga", "Ga", "Zr", "Zr", "Zr", "Zr", "Zr", "Zr", "Zr", "Zr", "Ga", "Ga", "Ga", "Ga", "Zr", "Zr", "Zr", "Zr", "Zr", "Zr", "Zr", "Zr"], "cartesian_positions_angstrom": [[-3.898, 4.26, -16.941], [-8.686, 4.26, -16.93], [-3.888, 1.596, -16.931], [-8.694, 1.595, -16.918], [-6.293, 2.94, -16.061], [-1.568, 5.324, -15.175], [-3.212, 2.954, -14.987], [-9.359, 2.957, -14.973], [-7.979, 0.416, -14.295], [-4.595, 0.415, -14.301], [-6.285, 2.776, -13.309], [-0.183, 0.588, -13.148], [-2.963, 0.585, -13.143], [-6.286, 0.711, -13.087], [-1.577, 2.257, -12.872], [-6.29, 3.236, -11.421], [-0.033, 5.042, -11.361], [-3.113, 5.042, -11.359], [-0.121, 3.167, -11.347], [-3.025, 3.166, -11.346], [-6.289, 5.13, -11.327], [-7.917, 2.533, -10.548], [-4.665, 2.533, -10.546], [-7.889, 0.565, -10.467], [-4.692, 0.565, -10.464], [-1.572, 0.601, -10.412], [-1.572, 2.572, -10.21], [-7.865, 3.206, -8.686], [-4.716, 3.206, -8.685], [-7.87, 5.104, -8.648], [-4.711, 5.104, -8.646], [-1.572, 5.128, -8.586], [-1.572, 3.246, -8.475], [-6.291, 0.57, -7.734], [-6.291, 2.541, -7.771], [-9.425, 0.593, -7.705], [-3.156, 0.593, -7.704], [-9.39, 2.551, -7.691], [-3.191, 2.551, -7.69], [-6.291, 0.002, -5.913], [-6.291, 3.199, -5.934], [-3.15, 0.01, -5.894], [-3.154, 3.216, -5.885], [-9.432, 0.01, -5.894], [-9.427, 3.216, -5.885], [-7.864, 2.55, -4.994], [-7.864, 0.584, -4.994], [-4.718, 2.55, -4.994], [-4.718, 0.584, -4.994], [-1.573, 2.55, -4.994], [-1.573, 0.584, -4.994], [-4.718, 0.012, -3.178], [-4.718, 3.217, -3.178], [-1.573, 0.012, -3.178], [-1.573, 3.217, -3.178], [-7.864, 0.012, -3.178], [-7.864, 3.217, -3.178], [-6.291, 2.55, -2.27], [-6.291, 0.584, -2.27], [-3.145, 2.55, -2.27], [-3.145, 0.584, -2.27], [-9.436, 2.55, -2.27], [-9.436, 0.584, -2.27], [-3.145, 0.012, -0.454], [-3.145, 3.217, -0.454], [-9.436, 0.012, -0.454], [-9.436, 3.217, -0.454], [-6.291, 0.012, -0.454], [-6.291, 3.217, -0.454], [-4.718, 2.55, 0.454], [-4.718, 0.584, 0.454], [-1.573, 2.55, 0.454], [-1.573, 0.584, 0.454], [-7.864, 2.55, 0.454], [-7.864, 0.584, 0.454], [-1.573, 0.012, 2.27], [-1.573, 3.217, 2.27], [-7.864, 0.012, 2.27], [-7.864, 3.217, 2.27], [-4.718, 0.012, 2.27], [-4.718, 3.217, 2.27], [-3.145, 2.55, 3.178], [-3.145, 0.584, 3.178], [-9.436, 2.55, 3.178], [-9.436, 0.584, 3.178], [-6.291, 2.55, 3.178], [-6.291, 0.584, 3.178], [-9.436, 0.012, 4.994], [-9.436, 3.217, 4.994], [-6.291, 0.012, 4.994], [-6.291, 3.217, 4.994], [-3.145, 0.012, 4.994], [-3.145, 3.217, 4.994], [-1.58, 2.556, 5.924], [-1.577, 0.585, 5.925], [-7.868, 2.552, 5.89], [-7.867, 0.592, 5.888], [-4.706, 2.549, 5.894], [-4.711, 0.588, 5.887], [-4.692, 5.104, 7.686], [-7.87, 5.112, 7.69], [-1.595, 5.118, 7.753], [-7.877, 3.222, 7.704], [-4.673, 3.218, 7.702], [-1.6, 3.223, 7.757], [-6.277, 0.607, 8.526], [-9.43, 0.609, 8.623], [-6.267, 2.553, 8.556], [-0.009, 2.59, 8.633], [-3.171, 0.584, 8.687], [-3.16, 2.554, 8.734], [-6.243, 0.009, 10.288], [-6.183, 3.235, 10.297], [-3.276, 5.112, 10.507], [-0.033, 3.179, 10.474], [-3.186, 3.2, 10.572], [-9.399, 0.212, 10.739], [-4.848, 0.525, 11.514], [-7.758, 2.842, 11.431], [-1.834, 0.517, 11.607], [-4.874, 2.81, 11.942], [-1.631, 2.821, 11.956], [-6.93, 0.375, 12.901], [-3.123, 0.376, 13.46], [-7.631, 2.915, 14.112], [-0.578, 4.199, 14.477], [-0.572, 1.593, 14.553], [-5.27, 4.168, 14.74], [-5.282, 1.626, 14.785], [-2.921, 2.889, 15.465], [-7.662, 0.364, 15.875], [-1.482, 0.34, 17.066], [-6.151, 2.897, 17.207], [-9.168, 2.896, 17.127], [-4.352, 0.347, 17.174], [-7.655, 0.35, 18.697], [-2.929, 2.894, 18.563], [-0.605, 1.624, 19.571], [-5.265, 4.162, 19.618], [-0.607, 4.162, 19.572], [-5.265, 1.627, 19.621], [-2.936, 0.344, 20.57], [-7.655, 2.899, 20.566], [-1.456, 2.891, 22.07], [-6.202, 0.348, 22.008], [-9.115, 0.349, 21.987], [-4.41, 2.891, 22.101], [-7.66, 2.916, 23.517], [-2.936, 0.343, 23.573]]}}, {"contact_face": "(112)", "contact_strains_percent": [-0.5, -6.7], "area_angstrom2": 48.1, "formula": "Al27Ga39N58Zr21", "electron_barrier_eV": 1.74, "hole_barrier_eV": 2.44, "interface_energy_J_per_m2": -0.26, "rough_electron_barrier_at_the_opposite_face_eV": 1.58, "k_mesh": [6, 4, 1], "largest_force_eV_per_angstrom": 0.09, "relaxation_settled": true, "thickest_mixed_layer_angstrom": 3.0, "contact_atoms": 30, "contact_atoms_over_3.6_angstrom_from_the_semiconductors": 9, "structure_from_the_learned_potential": {"lattice_angstrom": [[0.0, 5.098, 0.0], [-9.436, 0.0, 0.0], [-3.14, 0.63, 38.547]], "species": ["Zr", "Zr", "Ga", "Ga", "Zr", "Zr", "Zr", "Zr", "N", "Ga", "Ga", "N", "N", "N", "Al", "N", "N", "Al", "Al", "N", "N", "Ga", "Ga", "N", "Ga", "N", "N", "Al", "Al", "Al", "N", "N", "N", "N", "Ga", "Ga", "Ga", "Al", "N", "Al", "N", "Al", "N", "Ga", "N", "Ga", "N", "Ga", "N", "Al", "N", "Al", "N", "Al", "N", "Ga", "N", "Ga", "N", "Ga", "N", "Al", "N", "Al", "N", "Al", "N", "Ga", "N", "Ga", "N", "Ga", "N", "Al", "N", "Al", "N", "Al", "N", "Ga", "N", "Ga", "N", "Ga", "N", "Al", "N", "Al", "N", "Al", "N", "Ga", "N", "Ga", "N", "Ga", "N", "Al", "Al", "Al", "N", "N", "N", "N", "N", "Ga", "Ga", "N", "Ga", "Al", "Al", "N", "N", "Al", "N", "N", "N", "N", "Ga", "Ga", "Zr", "Zr", "Zr", "Ga", "Ga", "Ga", "N", "Zr", "Zr", "Zr", "Ga", "Ga", "Zr", "Zr", "Zr", "Zr", "Ga", "Ga", "Zr", "Zr", "Zr", "Zr", "Ga", "Ga", "Zr"], "cartesian_positions_angstrom": [[-6.294, 2.391, -16.845], [-1.578, 3.713, -16.055], [-8.52, 2.496, -15.232], [-4.065, 2.496, -15.231], [-4.672, 5.077, -14.673], [-7.913, 5.075, -14.675], [-1.575, 0.931, -14.213], [-6.297, 2.542, -13.43], [-6.293, 0.408, -13.262], [-2.924, 3.298, -13.231], [-0.22, 3.297, -13.231], [-3.207, 0.228, -13.145], [-9.376, 0.229, -13.143], [-6.291, 3.175, -11.415], [-6.291, 5.077, -11.383], [-3.14, 3.222, -11.311], [-0.007, 3.222, -11.311], [-3.165, 5.13, -11.265], [-9.416, 5.13, -11.265], [-4.75, 0.579, -10.444], [-7.832, 0.579, -10.442], [-4.723, 2.531, -10.452], [-7.859, 2.531, -10.451], [-1.573, 0.596, -10.424], [-1.573, 2.543, -10.415], [-4.723, 3.203, -8.652], [-7.86, 3.203, -8.651], [-4.73, 5.097, -8.609], [-7.851, 5.096, -8.608], [-1.572, 5.101, -8.593], [-1.573, 3.211, -8.62], [-9.429, 0.579, -7.724], [-3.154, 0.579, -7.724], [-6.291, 0.578, -7.715], [-6.291, 2.542, -7.715], [-3.151, 2.545, -7.712], [-9.432, 2.545, -7.712], [-6.29, 0.007, -5.889], [-6.291, 3.211, -5.913], [-3.147, 0.008, -5.892], [-3.148, 3.212, -5.91], [-9.434, 0.008, -5.892], [-9.434, 3.212, -5.91], [-7.864, 2.55, -4.994], [-7.864, 0.584, -4.994], [-4.718, 2.55, -4.994], [-4.718, 0.584, -4.994], [-1.573, 2.55, -4.994], [-1.573, 0.584, -4.994], [-4.718, 0.012, -3.178], [-4.718, 3.217, -3.178], [-1.573, 0.012, -3.178], [-1.573, 3.217, -3.178], [-7.864, 0.012, -3.178], [-7.864, 3.217, -3.178], [-6.291, 2.55, -2.27], [-6.291, 0.584, -2.27], [-3.145, 2.55, -2.27], [-3.145, 0.584, -2.27], [-9.436, 2.55, -2.27], [-9.436, 0.584, -2.27], [-3.145, 0.012, -0.454], [-3.145, 3.217, -0.454], [-9.436, 0.012, -0.454], [-9.436, 3.217, -0.454], [-6.291, 0.012, -0.454], [-6.291, 3.217, -0.454], [-4.718, 2.55, 0.454], [-4.718, 0.584, 0.454], [-1.573, 2.55, 0.454], [-1.573, 0.584, 0.454], [-7.864, 2.55, 0.454], [-7.864, 0.584, 0.454], [-1.573, 0.012, 2.27], [-1.573, 3.217, 2.27], [-7.864, 0.012, 2.27], [-7.864, 3.217, 2.27], [-4.718, 0.012, 2.27], [-4.718, 3.217, 2.27], [-3.145, 2.55, 3.178], [-3.145, 0.584, 3.178], [-9.436, 2.55, 3.178], [-9.436, 0.584, 3.178], [-6.291, 2.55, 3.178], [-6.291, 0.584, 3.178], [-9.436, 0.012, 4.994], [-9.436, 3.217, 4.994], [-6.291, 0.012, 4.994], [-6.291, 3.217, 4.994], [-3.145, 0.012, 4.994], [-3.145, 3.217, 4.994], [-1.568, 2.552, 5.894], [-1.568, 0.588, 5.905], [-7.867, 2.552, 5.894], [-7.869, 0.588, 5.905], [-4.718, 2.552, 5.891], [-4.718, 0.589, 5.904], [-7.877, 5.11, 7.702], [-1.557, 5.11, 7.702], [-4.717, 5.113, 7.702], [-1.558, 3.217, 7.732], [-7.878, 3.217, 7.732], [-4.718, 3.217, 7.732], [-6.31, 0.589, 8.591], [-3.125, 0.588, 8.592], [-3.135, 2.544, 8.599], [-6.301, 2.544, 8.6], [0.0, 0.587, 8.656], [0.0, 2.55, 8.646], [-6.313, 5.136, 10.389], [-3.121, 5.137, 10.389], [-3.095, 3.24, 10.439], [-6.343, 3.24, 10.439], [-9.434, 5.141, 10.464], [0.0, 3.247, 10.523], [-4.718, 0.607, 11.141], [-1.572, 0.625, 11.36], [-7.862, 0.624, 11.362], [-1.56, 2.616, 11.441], [-7.876, 2.615, 11.443], [-4.719, 2.561, 11.58], [-1.781, 0.479, 13.509], [-7.649, 0.478, 13.513], [-2.575, 3.028, 13.856], [-6.856, 3.029, 13.859], [-4.717, 4.43, 13.948], [-9.434, 0.26, 14.512], [-4.717, 1.762, 14.995], [-9.434, 3.105, 15.049], [-3.262, 4.345, 16.39], [-7.153, 1.815, 16.25], [-2.28, 1.815, 16.249], [-6.168, 4.344, 16.392], [-9.434, 0.425, 16.86], [-4.718, 1.936, 17.952], [-8.039, 3.114, 18.672], [-2.346, 0.569, 18.67], [-7.087, 0.572, 18.669], [-1.389, 3.11, 18.669], [-4.717, 4.296, 19.452], [-0.0, 0.654, 20.24], [-3.26, 1.845, 21.071], [-7.138, 4.435, 21.114], [-2.296, 4.433, 21.111], [-6.172, 1.845, 21.074]]}, "structure_relaxed_in_r2scan": {"lattice_angstrom": [[0.0, 5.098, 0.0], [-9.436, 0.0, 0.0], [-3.143, 0.445, 38.55]], "species": ["Zr", "Zr", "Ga", "Ga", "Zr", "Zr", "Zr", "Zr", "N", "Ga", "Ga", "N", "N", "N", "Al", "N", "N", "Al", "Al", "N", "N", "Ga", "Ga", "N", "Ga", "N", "N", "Al", "Al", "Al", "N", "N", "N", "N", "Ga", "Ga", "Ga", "Al", "N", "Al", "N", "Al", "N", "Ga", "N", "Ga", "N", "Ga", "N", "Al", "N", "Al", "N", "Al", "N", "Ga", "N", "Ga", "N", "Ga", "N", "Al", "N", "Al", "N", "Al", "N", "Ga", "N", "Ga", "N", "Ga", "N", "Al", "N", "Al", "N", "Al", "N", "Ga", "N", "Ga", "N", "Ga", "N", "Al", "N", "Al", "N", "Al", "N", "Ga", "N", "Ga", "N", "Ga", "N", "Al", "Al", "Al", "N", "N", "N", "N", "N", "Ga", "Ga", "N", "Ga", "Al", "Al", "N", "N", "Al", "N", "N", "N", "N", "Ga", "Ga", "Zr", "Zr", "Zr", "Ga", "Ga", "Ga", "N", "Zr", "Zr", "Zr", "Ga", "Ga", "Zr", "Zr", "Zr", "Zr", "Ga", "Ga", "Zr", "Zr", "Zr", "Zr", "Ga", "Ga", "Zr"], "cartesian_positions_angstrom": [[-6.292, 2.395, -16.793], [-1.574, 3.758, -16.05], [-8.552, 2.512, -15.229], [-4.032, 2.513, -15.229], [-4.686, 5.112, -14.675], [-7.897, 5.112, -14.676], [-1.573, 1.005, -14.228], [-6.292, 2.553, -13.497], [-6.291, 0.387, -13.258], [-2.936, 3.328, -13.218], [-0.21, 3.328, -13.218], [-3.189, 0.24, -13.142], [-9.394, 0.24, -13.142], [-6.291, 3.168, -11.413], [-6.291, 5.064, -11.404], [-3.137, 3.236, -11.284], [-0.009, 3.236, -11.284], [-3.163, 5.142, -11.276], [-9.419, 5.142, -11.276], [-4.752, 0.583, -10.437], [-7.83, 0.583, -10.437], [-4.732, 2.535, -10.468], [-7.85, 2.535, -10.468], [-1.573, 0.607, -10.407], [-1.573, 2.555, -10.416], [-4.724, 3.205, -8.639], [-7.858, 3.205, -8.639], [-4.731, 5.101, -8.624], [-7.851, 5.101, -8.624], [-1.573, 5.107, -8.602], [-1.573, 3.216, -8.598], [-9.427, 0.584, -7.715], [-3.155, 0.584, -7.715], [-6.291, 0.581, -7.708], [-6.291, 2.543, -7.722], [-3.154, 2.548, -7.718], [-9.428, 2.548, -7.718], [-6.291, 0.007, -5.899], [-6.291, 3.21, -5.903], [-3.148, 0.009, -5.901], [-3.148, 3.211, -5.9], [-9.434, 0.009, -5.901], [-9.434, 3.211, -5.9], [-7.864, 2.55, -4.994], [-7.864, 0.584, -4.994], [-4.718, 2.55, -4.994], [-4.718, 0.584, -4.994], [-1.573, 2.55, -4.994], [-1.573, 0.584, -4.994], [-4.718, 0.012, -3.178], [-4.718, 3.217, -3.178], [-1.573, 0.012, -3.178], [-1.573, 3.217, -3.178], [-7.864, 0.012, -3.178], [-7.864, 3.217, -3.178], [-6.291, 2.55, -2.27], [-6.291, 0.584, -2.27], [-3.145, 2.55, -2.27], [-3.145, 0.584, -2.27], [-9.436, 2.55, -2.27], [-9.436, 0.584, -2.27], [-3.145, 0.012, -0.454], [-3.145, 3.217, -0.454], [-9.436, 0.012, -0.454], [-9.436, 3.217, -0.454], [-6.291, 0.012, -0.454], [-6.291, 3.217, -0.454], [-4.718, 2.55, 0.454], [-4.718, 0.584, 0.454], [-1.573, 2.55, 0.454], [-1.573, 0.584, 0.454], [-7.864, 2.55, 0.454], [-7.864, 0.584, 0.454], [-1.573, 0.012, 2.27], [-1.573, 3.217, 2.27], [-7.864, 0.012, 2.27], [-7.864, 3.217, 2.27], [-4.718, 0.012, 2.27], [-4.718, 3.217, 2.27], [-3.145, 2.55, 3.178], [-3.145, 0.584, 3.178], [-9.436, 2.55, 3.178], [-9.436, 0.584, 3.178], [-6.291, 2.55, 3.178], [-6.291, 0.584, 3.178], [-9.436, 0.012, 4.994], [-9.436, 3.217, 4.994], [-6.291, 0.012, 4.994], [-6.291, 3.217, 4.994], [-3.145, 0.012, 4.994], [-3.145, 3.217, 4.994], [-1.567, 2.553, 5.908], [-1.567, 0.591, 5.893], [-7.869, 2.553, 5.908], [-7.869, 0.591, 5.893], [-4.718, 2.554, 5.904], [-4.718, 0.593, 5.891], [-7.881, 5.121, 7.71], [-1.555, 5.121, 7.71], [-4.718, 5.125, 7.711], [-1.554, 3.226, 7.724], [-7.882, 3.226, 7.724], [-4.718, 3.228, 7.721], [-6.312, 0.606, 8.573], [-3.123, 0.606, 8.573], [-3.134, 2.558, 8.613], [-6.302, 2.558, 8.613], [0.0, 0.604, 8.647], [0.0, 2.567, 8.677], [-6.325, 5.159, 10.395], [-3.111, 5.159, 10.395], [-3.097, 3.267, 10.418], [-6.338, 3.267, 10.418], [-9.436, 5.159, 10.489], [0.0, 3.261, 10.522], [-4.718, 0.666, 11.091], [-1.575, 0.645, 11.348], [-7.86, 0.645, 11.348], [-1.565, 2.626, 11.462], [-7.87, 2.626, 11.462], [-4.718, 2.584, 11.563], [-1.774, 0.502, 13.54], [-7.66, 0.502, 13.54], [-2.576, 3.054, 13.78], [-6.857, 3.055, 13.779], [-4.717, 4.397, 13.945], [-9.435, 0.266, 14.516], [-4.717, 1.74, 14.917], [-9.435, 3.063, 15.011], [-3.263, 4.36, 16.348], [-7.156, 1.829, 16.23], [-2.278, 1.829, 16.23], [-6.171, 4.36, 16.348], [-9.435, 0.377, 16.826], [-4.717, 1.904, 17.903], [-8.029, 3.053, 18.678], [-2.356, 0.514, 18.639], [-7.078, 0.514, 18.639], [-1.405, 3.053, 18.678], [-4.717, 4.209, 19.473], [0.001, 0.545, 20.146], [-3.266, 1.713, 21.047], [-7.171, 4.312, 21.127], [-2.263, 4.312, 21.127], [-6.167, 1.713, 21.047]]}}, {"contact_face": "(100)", "contact_strains_percent": [-6.2, -6.2], "area_angstrom2": 32.1, "formula": "Al16Ga25N37Zr16", "electron_barrier_eV": 1.78, "hole_barrier_eV": 2.41, "interface_energy_J_per_m2": -0.65, "rough_electron_barrier_at_the_opposite_face_eV": 0.94, "k_mesh": [6, 4, 1], "largest_force_eV_per_angstrom": 0.086, "relaxation_settled": true, "thickest_mixed_layer_angstrom": 2.6, "contact_atoms": 22, "contact_atoms_over_3.6_angstrom_from_the_semiconductors": 6, "structure_from_the_learned_potential": {"lattice_angstrom": [[0.0, 5.098, 0.0], [-6.291, 0.0, 0.0], [1.561, -0.031, 37.919]], "species": ["Ga", "Ga", "Ga", "Zr", "Ga", "Zr", "Zr", "N", "N", "Ga", "N", "N", "Ga", "N", "N", "Al", "Al", "N", "N", "Ga", "Ga", "Al", "N", "Al", "N", "Ga", "N", "Ga", "N", "Al", "N", "Al", "N", "Ga", "N", "Ga", "N", "Al", "N", "Al", "N", "Ga", "N", "Ga", "N", "Al", "N", "Al", "N", "Ga", "N", "Ga", "N", "Al", "N", "Al", "N", "Ga", "N", "Ga", "N", "Al", "Al", "N", "N", "N", "Ga", "N", "Ga", "N", "Al", "Al", "N", "N", "N", "Zr", "Zr", "N", "Zr", "Ga", "Zr", "Zr", "Ga", "Ga", "Zr", "Zr", "Zr", "Zr", "Ga", "Ga", "Zr", "Zr", "Zr", "Zr"], "cartesian_positions_angstrom": [[-3.885, 3.86, -14.857], [-3.877, 1.252, -14.766], [-1.526, 0.108, -14.202], [-6.004, 2.559, -13.662], [-2.442, 2.628, -13.255], [-3.229, 0.109, -11.799], [-0.086, 0.107, -11.656], [-3.096, 3.102, -11.429], [-6.261, 3.069, -11.499], [-4.698, 2.576, -10.458], [-1.649, 0.602, -10.417], [-4.746, 0.616, -10.416], [-1.538, 2.579, -10.418], [-4.71, 3.211, -8.665], [-1.56, 3.211, -8.637], [-4.722, 5.103, -8.607], [-1.59, 5.1, -8.594], [-0.007, 0.579, -7.725], [-3.155, 0.579, -7.715], [-6.279, 2.539, -7.708], [-3.144, 2.539, -7.711], [-6.291, 0.009, -5.886], [-6.288, 3.214, -5.92], [-3.147, 0.008, -5.882], [-3.145, 3.214, -5.921], [-1.573, 2.55, -4.994], [-1.573, 0.584, -4.994], [-4.718, 2.55, -4.994], [-4.718, 0.584, -4.994], [-4.718, 0.012, -3.178], [-4.718, 3.217, -3.178], [-1.573, 0.012, -3.178], [-1.573, 3.217, -3.178], [-6.291, 2.55, -2.27], [-6.291, 0.584, -2.27], [-3.145, 2.55, -2.27], [-3.145, 0.584, -2.27], [-3.145, 0.012, -0.454], [-3.145, 3.217, -0.454], [-6.291, 0.012, -0.454], [-6.291, 3.217, -0.454], [-4.718, 2.55, 0.454], [-4.718, 0.584, 0.454], [-1.573, 2.55, 0.454], [-1.573, 0.584, 0.454], [-1.573, 0.012, 2.27], [-1.573, 3.217, 2.27], [-4.718, 0.012, 2.27], [-4.718, 3.217, 2.27], [-3.145, 2.55, 3.178], [-3.145, 0.584, 3.178], [-6.291, 2.55, 3.178], [-6.291, 0.584, 3.178], [-6.291, 0.012, 4.994], [-6.291, 3.217, 4.994], [-3.145, 0.012, 4.994], [-3.145, 3.217, 4.994], [-1.57, 2.553, 5.893], [-1.574, 0.587, 5.917], [-4.721, 2.55, 5.883], [-4.717, 0.587, 5.908], [-4.712, 5.108, 7.709], [-1.573, 5.11, 7.724], [-4.728, 3.217, 7.708], [-1.569, 3.216, 7.727], [-6.279, 0.596, 8.633], [-3.157, 2.538, 8.582], [-3.15, 0.584, 8.646], [-6.285, 2.556, 8.615], [-3.197, 3.232, 10.373], [-6.252, 0.085, 10.443], [-3.167, 0.059, 10.48], [-6.281, 3.264, 10.466], [-4.725, 0.608, 11.433], [-1.541, 0.595, 11.339], [-1.624, 2.7, 11.627], [-4.716, 2.714, 11.781], [-3.047, 3.905, 12.906], [-1.366, 5.169, 13.544], [-3.238, 2.467, 14.268], [-4.427, 5.129, 13.934], [-6.218, 2.578, 14.814], [-2.138, 3.862, 16.096], [-2.112, 1.2, 16.077], [-6.095, 5.088, 16.939], [-4.358, 2.554, 17.11], [-1.239, 2.544, 18.394], [-3.058, 5.098, 18.487], [-5.315, 3.823, 19.469], [-5.319, 1.271, 19.466], [-3.081, 2.528, 20.669], [-1.214, 5.1, 20.745], [-4.376, 5.093, 21.816], [-6.308, 2.566, 21.87]]}, "structure_relaxed_in_r2scan": {"lattice_angstrom": [[0.0, 5.098, 0.0], [-6.291, 0.0, 0.0], [1.514, -0.093, 37.92]], "species": ["Ga", "Ga", "Ga", "Zr", "Ga", "Zr", "Zr", "N", "N", "Ga", "N", "N", "Ga", "N", "N", "Al", "Al", "N", "N", "Ga", "Ga", "Al", "N", "Al", "N", "Ga", "N", "Ga", "N", "Al", "N", "Al", "N", "Ga", "N", "Ga", "N", "Al", "N", "Al", "N", "Ga", "N", "Ga", "N", "Al", "N", "Al", "N", "Ga", "N", "Ga", "N", "Al", "N", "Al", "N", "Ga", "N", "Ga", "N", "Al", "Al", "N", "N", "N", "Ga", "N", "Ga", "N", "Al", "Al", "N", "N", "N", "Zr", "Zr", "N", "Zr", "Ga", "Zr", "Zr", "Ga", "Ga", "Zr", "Zr", "Zr", "Zr", "Ga", "Ga", "Zr", "Zr", "Zr", "Zr"], "cartesian_positions_angstrom": [[-3.942, 3.955, -14.804], [-3.901, 1.342, -14.776], [-1.54, 0.148, -14.21], [-6.065, 2.595, -13.672], [-2.495, 2.692, -13.248], [-3.241, 0.152, -11.86], [-0.072, 0.11, -11.653], [-3.092, 3.134, -11.397], [-6.268, 3.082, -11.458], [-4.696, 2.565, -10.483], [-1.658, 0.6, -10.411], [-4.74, 0.607, -10.404], [-1.54, 2.57, -10.423], [-4.707, 3.209, -8.652], [-1.56, 3.212, -8.616], [-4.719, 5.101, -8.621], [-1.591, 5.102, -8.617], [-0.006, 0.582, -7.716], [-3.154, 0.583, -7.705], [-6.275, 2.541, -7.722], [-3.144, 2.541, -7.723], [-6.292, 0.008, -5.901], [-6.287, 3.21, -5.908], [-3.147, 0.008, -5.896], [-3.146, 3.21, -5.908], [-1.573, 2.55, -4.994], [-1.573, 0.584, -4.994], [-4.718, 2.55, -4.994], [-4.718, 0.584, -4.994], [-4.718, 0.012, -3.178], [-4.718, 3.217, -3.178], [-1.573, 0.012, -3.178], [-1.573, 3.217, -3.178], [-6.291, 2.55, -2.27], [-6.291, 0.584, -2.27], [-3.145, 2.55, -2.27], [-3.145, 0.584, -2.27], [-3.145, 0.012, -0.454], [-3.145, 3.217, -0.454], [-6.291, 0.012, -0.454], [-6.291, 3.217, -0.454], [-4.718, 2.55, 0.454], [-4.718, 0.584, 0.454], [-1.573, 2.55, 0.454], [-1.573, 0.584, 0.454], [-1.573, 0.012, 2.27], [-1.573, 3.217, 2.27], [-4.718, 0.012, 2.27], [-4.718, 3.217, 2.27], [-3.145, 2.55, 3.178], [-3.145, 0.584, 3.178], [-6.291, 2.55, 3.178], [-6.291, 0.584, 3.178], [-6.291, 0.012, 4.994], [-6.291, 3.217, 4.994], [-3.145, 0.012, 4.994], [-3.145, 3.217, 4.994], [-1.569, 2.549, 5.903], [-1.571, 0.587, 5.901], [-4.72, 2.549, 5.9], [-4.717, 0.588, 5.897], [-4.707, 5.11, 7.722], [-1.562, 5.11, 7.73], [-4.718, 3.217, 7.704], [-1.555, 3.216, 7.71], [-6.274, 0.599, 8.625], [-3.14, 2.538, 8.593], [-3.136, 0.587, 8.624], [-6.278, 2.556, 8.636], [-3.148, 3.233, 10.356], [-6.25, 0.079, 10.464], [-3.135, 0.048, 10.475], [-6.273, 3.268, 10.449], [-4.699, 0.613, 11.39], [-1.533, 0.611, 11.338], [-1.594, 2.708, 11.674], [-4.69, 2.711, 11.717], [-3.086, 3.882, 12.896], [-1.46, 5.184, 13.57], [-3.312, 2.47, 14.258], [-4.543, 5.167, 13.802], [-6.31, 2.606, 14.784], [-2.271, 3.909, 16.115], [-2.166, 1.237, 16.088], [-6.083, 5.1, 16.879], [-4.427, 2.536, 17.176], [-1.272, 2.57, 18.399], [-3.115, 5.136, 18.524], [-5.372, 3.842, 19.476], [-5.391, 1.285, 19.485], [-3.14, 2.548, 20.677], [-1.274, 5.118, 20.753], [-4.464, 5.109, 21.821], [-6.343, 2.577, 21.854]]}}], "notes_on_the_results": {"notes": ["in cells 1 and 4 one or more of the contact's atoms have at least four N neighbours, as in their nitride, which the mixed layer's thickness can miss; the barrier is that of this reacted interface", "in all of its cells the two crystals have mixed, so the interface isn't abrupt: the barrier there is that of the mixed layer found, and not of the contact's own crystal and face, and the interface energy includes the heat of that reaction, as far as this thin cell and short search let it go", "the search could add or remove atoms at the chemical potentials given, as if from a reservoir, and the interface energy includes what that gained; had the two crystals been their only source, with pure elements left over or the alloy's proportions shifted, the same cells would give 0.10 J/m², or less if those elements reacted in turn"]}, "run_times": ["structure search with the learned potential PET-MAD, 5 runs (94 to 149 atoms): 409 to 551 s each on 16 vCPUs (AMD EPYC, Intel Xeon).", "r²SCAN relaxation in our DFT code, 4 runs (94 to 149 atoms): 250 to 786 s each on 16 vCPUs (Intel Xeon).", "r²SCAN single point in our DFT code (149 atoms): 1,014 s on 16 vCPUs (Intel Xeon).", "r²SCAN single point in our DFT code, 3 runs (94 to 149 atoms): 104 to 214 s each on 16 vCPUs (Intel Xeon)."]}